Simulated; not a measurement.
{"material": "Ti₃AlC₂ on CdSe(0001)", "family": "metallic compounds on III–V and II–VI semiconductors", "design": {"semiconductor": "CdSe", "face": "(0001)", "contact": "Ti3AlC2"}, "name": "Ti₃AlC₂ on CdSe(0001)", "semiconductor": "CdSe", "semiconductor_face": "(0001)", "contact": "Ti3AlC2", "contact_structure": "MAX phase", "contact_space_group": "P6_3/mmc", "spin": "none, so any magnetic order is left out", "terminating_element": null, "segregated_element": null, "method": "Periodic cells of alternating semiconductor and contact, each with two interfaces and its own orientation of the contact, which takes the strain. The learned potential PET-MAD chose each cell's endings and arrangement. Our DFT code then relaxed all but the semiconductor's middle in r²SCAN (PAW, 480 eV). A barrier joins r²SCAN's Fermi level to the bulk's HSE06 band edges through the electrostatic potential in that middle, with spin–orbit coupling in the valence edge. It is the named face's, and the interface energy is the mean of that face's and the opposite one's. The interface energy is against the bulk semiconductor and the strained contact, whose strain energy is the learned potential's, at the chemical potentials given, which are in the middle of any range that is left free, and against the pure element for any added atoms. That with no reservoir has each cell at the potentials that favour it least, of those that the two crystals allow. A relaxation has settled once its forces are under 0.12 eV/Å and the next step promises under 0.03 eV, or once they are under 0.35 eV/Å and two steps have gained under 0.03 eV.", "check_against_measurements": {"summary": "This method failed its comparison with measurements on such contacts. Against 47 published barriers of cleanly laid contacts on III–V crystals, nearly all pure metals and two on an antimony-covered face, it was 0.30 eV off (root mean square), and 0.19 eV too low on average. The difference between two contacts on one crystal was 0.22 eV off, which is worse than the 0.17 eV of predicting none, though the difference between two semiconductors under one metal did beat that. These compounds, the ordered alloys and interface energies are unchecked. So these values are this method's, and aren't known to be a real contact's.", "properties": {}}, "notes": ["on this polar face the barrier is rough, as the potential's slope in the semiconductor's middle is followed in a straight line to the face", "every interface is clean and at 0 K; the search lets the outer 3 to 4 Å of each crystal mix, which for a reactive metal can take up most or all of the contact, as that may be only 11 Å thick", "the search is short and can miss the lowest arrangement, and the barriers have no image lowering or band bending", "the k-mesh is shifted to leave out the zone's centre, so states at a band's very edge aren't sampled; a negative barrier means that the Fermi level lies in the band, and its size is rough", "VASP supplied the band edges' small steps from the k-mesh to the true extrema, and the spin–orbit shift", "the search could add or remove outer atoms, so the element that meets the contact needn't be the one that usually ends this face", "the comparison with measurements above has no II–VI crystal; in a separate one, electron barriers on ZnS, ZnTe and CdTe were nearly 0.4 eV too low"], "caution": "Some of these results are doubtful; see the notes after them.", "electron_barrier_eV": -0.6, "hole_barrier_eV": 2.01, "hse06_band_gap_eV": 1.41, "interface_energy_J_per_m2": -1.27, "interface_energy_with_no_reservoir_J_per_m2": 0.64, "values_are": "means over the cells", "cells_without_a_result": 0, "barrier_standard_error_eV": 0.26, "barrier_standard_error_is": "from these cells' scatter", "chemical_potentials_against_the_elements_eV": {"Cd": -0.76, "Se": -0.76, "Ti": -0.62, "Al": -1.86, "C": -0.93}, "cells": [{"contact_face": "(0001)", "contact_strains_percent": [3.9, 3.9], "area_angstrom2": 114.5, "formula": "C78Al26Cd52Se57Ti117", "electron_barrier_eV": -0.85, "hole_barrier_eV": 2.27, "interface_energy_J_per_m2": -1.32, "rough_electron_barrier_at_the_opposite_face_eV": 0.5, "depth_of_the_deepest_atom_whose_bonding_differs_from_the_bulks_angstrom": 4.4, "k_mesh": [4, 4, 1], "largest_force_eV_per_angstrom": 0.09, "relaxation_settled": true, "thickest_mixed_layer_angstrom": 0.0, "contact_atoms": 221, "contact_atoms_over_3.6_angstrom_from_the_semiconductors": 169, "structure_from_the_learned_potential": {"lattice_angstrom": [[-2.173, 11.292, 0.0], [-8.692, -7.528, 0.0], [-1.33, -4.194, 50.973]], "species": ["Ti", "Ti", "Ti", "Ti", "Ti", "Ti", "Ti", "Ti", "Ti", "Ti", "Ti", "Ti", "Ti", "C", "C", "C", "C", "C", "C", "C", "C", "C", "C", "C", "C", "C", "Ti", "Ti", "Ti", "Ti", "Ti", "Ti", "Ti", "Ti", "Ti", "Ti", "Ti", "Ti", "Ti", "Se", "Se", "Se", "Se", "Se", "Se", "Se", "Cd", "Cd", "Cd", "Cd", "Cd", "Cd", "Se", "Se", "Se", "Se", "Se", "Se", "Se", "Cd", "Cd", "Cd", "Cd", "Cd", "Cd", "Cd", "Se", "Se", "Se", "Se", "Se", "Se", "Se", "Cd", "Cd", "Cd", "Cd", "Cd", "Cd", "Cd", "Se", "Se", "Se", "Se", "Se", "Se", "Se", "Cd", "Cd", "Cd", "Cd", "Cd", "Cd", "Cd", "Se", "Se", "Se", "Se", "Se", "Se", "Se", "Cd", "Cd", "Cd", "Cd", "Cd", "Cd", "Cd", "Se", "Se", "Se", "Se", "Se", "Se", "Se", "Cd", "Cd", "Cd", "Cd", "Cd", "Cd", "Cd", "Se", "Se", "Se", "Se", "Se", "Se", "Se", "Cd", "Cd", "Cd", "Cd", "Cd", "Cd", "Cd", "Cd", "Cd", "Cd", "Cd", "Se", "Se", "Se", "Se", "Se", "Se", "Se", "Se", "Ti", "Ti", "Ti", "Ti", "Ti", "Ti", "Ti", "Ti", "Ti", "Ti", "Ti", "Ti", "Ti", "C", "C", "C", "C", "C", "C", "C", "C", "C", "C", "C", "C", "C", "Ti", "Ti", "Ti", "Ti", "Ti", "Ti", "Ti", "Ti", "Ti", "Ti", "Ti", "Ti", "Ti", "C", "C", "C", "C", "C", "C", "C", "C", "C", "C", "C", "C", "C", "Ti", "Ti", "Ti", "Ti", "Ti", "Ti", "Ti", "Ti", "Ti", "Ti", "Ti", "Ti", "Ti", "Al", "Al", "Al", "Al", "Al", "Al", "Al", "Al", "Al", "Al", "Al", "Al", "Al", "Ti", "Ti", "Ti", "Ti", "Ti", "Ti", "Ti", "Ti", "Ti", "Ti", "Ti", "Ti", "Ti", "C", "C", "C", "C", "C", "C", "C", "C", "C", "C", "C", "C", "C", "Ti", "Ti", "Ti", "Ti", "Ti", "Ti", "Ti", "Ti", "Ti", "Ti", "Ti", "Ti", "Ti", "C", "C", "C", "C", "C", "C", "C", "C", "C", "C", "C", "C", "C", "Ti", "Ti", "Ti", "Ti", "Ti", "Ti", "Ti", "Ti", "Ti", "Ti", "Ti", "Ti", "Ti", "Al", "Al", "Al", "Al", "Al", "Al", "Al", "Al", "Al", "Al", "Al", "Al", "Al", "Ti", "Ti", "Ti", "Ti", "Ti", "Ti", "Ti", "Ti", "Ti", "Ti", "Ti", "Ti", "Ti", "C", "C", "C", "C", "C", "C", "C", "C", "C", "C", "C", "C", "C"], "cartesian_positions_angstrom": [[-2.272, -1.588, -16.574], [-2.103, 1.598, -16.574], [-1.764, 7.961, -16.565], [-4.784, 3.341, -16.56], [-7.614, 1.882, -16.552], [-7.94, -4.49, -16.55], [-5.12, -3.046, -16.549], [-1.937, 4.782, -16.548], [-10.295, 3.626, -16.544], [-4.616, 6.523, -16.546], [-4.958, 0.158, -16.538], [-7.79, -1.29, -16.533], [-7.459, 5.085, -16.524], [-1.264, -0.05, -15.295], [-3.953, 1.699, -15.286], [-4.123, -1.485, -15.284], [-3.608, 8.053, -15.284], [-3.775, 4.885, -15.281], [-1.098, 3.144, -15.283], [-9.46, 1.98, -15.275], [-9.621, -1.211, -15.27], [-6.786, 0.253, -15.256], [-6.453, 6.62, -15.257], [-7.114, -6.125, -15.256], [-6.618, 3.443, -15.256], [-6.949, -2.939, -15.248], [-3.052, 0.061, -14.244], [-2.732, 6.436, -14.244], [-2.977, 3.2, -14.242], [-8.466, 3.497, -14.232], [-2.644, 9.558, -14.23], [-5.484, 8.208, -14.233], [-5.568, 4.979, -14.231], [-0.28, 1.534, -14.229], [-8.779, -2.881, -14.226], [-5.935, -1.407, -14.218], [-8.645, 0.375, -14.214], [-5.805, 1.827, -14.195], [-6.122, -4.56, -14.154], [-2.253, -1.566, -12.404], [-2.13, 1.581, -12.406], [-1.81, 7.885, -12.373], [-4.738, 3.428, -12.372], [-7.637, 1.897, -12.367], [-7.986, -4.491, -12.377], [-5.103, -2.992, -12.372], [-10.441, 3.618, -11.875], [-4.806, 0.145, -11.865], [-4.578, 6.761, -11.836], [-1.93, 4.536, -11.84], [-7.897, -1.172, -11.79], [-7.334, 4.858, -11.784], [-8.563, -0.152, -9.359], [-6.656, 3.926, -9.34], [-2.136, 3.82, -9.316], [-4.348, 7.446, -9.299], [-4.384, 0.089, -9.291], [-10.807, 3.731, -9.299], [-6.528, -3.749, -9.374], [-8.604, -4.987, -8.424], [-2.103, 6.296, -8.398], [-6.426, -1.362, -8.356], [-8.648, 2.403, -8.448], [-2.185, -1.259, -8.493], [-4.42, 2.66, -8.482], [-6.613, 6.396, -8.356], [-8.692, -5.018, -5.757], [-2.173, 6.273, -5.757], [-6.519, -1.255, -5.757], [-8.692, 2.509, -5.757], [-2.173, -1.255, -5.757], [-4.346, 2.509, -5.757], [-6.519, 6.273, -5.757], [-6.519, -3.764, -4.877], [-8.692, 0.0, -4.877], [-4.346, 0.0, -4.877], [-6.519, 3.764, -4.877], [0.0, 0.0, -4.877], [-2.173, 3.764, -4.877], [-4.346, 7.528, -4.877], [-6.519, -3.764, -2.212], [-8.692, 0.0, -2.212], [-4.346, 0.0, -2.212], [-6.519, 3.764, -2.212], [0.0, 0.0, -2.212], [-2.173, 3.764, -2.212], [-4.346, 7.528, -2.212], [-8.692, -5.018, -1.332], [-2.173, 6.273, -1.332], [-6.519, -1.255, -1.332], [-8.692, 2.509, -1.332], [-2.173, -1.255, -1.332], [-4.346, 2.509, -1.332], [-6.519, 6.273, -1.332], [-8.692, -5.018, 1.332], [-2.173, 6.273, 1.332], [-6.519, -1.255, 1.332], [-8.692, 2.509, 1.332], [-2.173, -1.255, 1.332], [-4.346, 2.509, 1.332], [-6.519, 6.273, 1.332], [-6.519, -3.764, 2.212], [-8.692, 0.0, 2.212], [-4.346, 0.0, 2.212], [-6.519, 3.764, 2.212], [0.0, 0.0, 2.212], [-2.173, 3.764, 2.212], [-4.346, 7.528, 2.212], [-6.519, -3.764, 4.877], [-8.692, 0.0, 4.877], [-4.346, 0.0, 4.877], [-6.519, 3.764, 4.877], [0.0, 0.0, 4.877], [-2.173, 3.764, 4.877], [-4.346, 7.528, 4.877], [-8.692, -5.018, 5.757], [-2.173, 6.273, 5.757], [-6.519, -1.255, 5.757], [-8.692, 2.509, 5.757], [-2.173, -1.255, 5.757], [-4.346, 2.509, 5.757], [-6.519, 6.273, 5.757], [-8.815, -5.145, 8.85], [-2.292, 6.297, 8.435], [-6.355, -1.252, 8.751], [-8.533, 2.55, 8.437], [-2.185, -1.344, 8.378], [-4.44, 2.556, 8.398], [-6.562, 6.217, 8.408], [-2.133, 10.966, 9.21], [-6.512, -3.852, 9.297], [-8.738, -0.071, 9.173], [-2.352, 3.832, 9.301], [-4.051, 0.178, 9.357], [-6.441, 3.844, 9.619], [-4.584, 7.556, 9.501], [-6.216, -0.935, 11.542], [-2.726, 6.945, 11.56], [-9.084, -5.425, 11.596], [-8.813, 1.01, 11.658], [-6.267, 2.236, 11.932], [-2.43, 10.287, 11.933], [-3.269, 0.618, 11.969], [-3.422, -2.59, 11.96], [-8.925, -2.235, 11.99], [-3.072, 3.843, 11.994], [-6.353, -4.177, 12.02], [-5.84, 5.44, 12.009], [-2.41, -1.044, 13.734], [-4.958, 3.879, 13.784], [-4.782, 7.059, 13.793], [-5.103, 0.691, 13.805], [-5.255, -2.524, 13.812], [-2.297, 2.158, 13.813], [-2.052, 5.294, 13.854], [-8.1, -3.916, 13.862], [-7.575, 5.645, 13.869], [-1.915, 8.564, 13.911], [-7.972, -0.791, 13.908], [-8.312, -7.121, 13.935], [-7.728, 2.396, 13.979], [-4.256, -0.954, 14.845], [-4.106, 2.219, 14.86], [-3.761, 8.608, 14.861], [-3.934, 5.411, 14.866], [-6.593, 7.155, 14.876], [-1.429, 0.505, 14.88], [-7.1, -2.401, 14.904], [-1.264, 3.685, 14.903], [-7.273, -5.578, 14.91], [-9.788, -0.648, 14.916], [-6.769, 3.97, 14.917], [-6.933, 0.774, 14.925], [-9.611, 2.538, 14.939], [-3.416, -2.58, 16.144], [-3.259, 0.58, 16.146], [-6.092, -0.852, 16.163], [-2.935, 6.959, 16.159], [-3.108, 3.777, 16.164], [-5.753, 5.506, 16.168], [-9.122, -5.47, 16.178], [-6.278, -4.035, 16.182], [-2.779, 10.151, 16.181], [-8.618, 4.085, 16.186], [-5.914, 2.324, 16.185], [-8.952, -2.297, 16.196], [-8.786, 0.877, 16.204], [-2.098, 5.321, 17.436], [-2.265, 2.137, 17.429], [-2.43, -1.047, 17.428], [-4.766, 7.061, 17.425], [-4.93, 3.874, 17.437], [-5.093, 0.686, 17.434], [-5.262, -2.494, 17.428], [-7.605, 5.618, 17.44], [-7.773, 2.428, 17.45], [-7.941, -0.759, 17.447], [-8.111, -3.938, 17.444], [-8.284, -7.121, 17.444], [-1.933, 8.508, 17.442], [-9.79, -0.661, 18.474], [-1.263, 3.682, 18.468], [-1.428, 0.5, 18.464], [-3.768, 8.601, 18.462], [-3.931, 5.421, 18.466], [-4.095, 2.23, 18.465], [-4.266, -0.953, 18.461], [-6.603, 7.16, 18.458], [-6.774, 3.972, 18.467], [-6.938, 0.786, 18.472], [-7.104, -2.394, 18.469], [-7.277, -5.58, 18.473], [-9.619, 2.528, 18.472], [-2.935, 6.963, 20.734], [-3.098, 3.777, 20.733], [-3.263, 0.59, 20.732], [-3.431, -2.592, 20.731], [-5.771, 5.519, 20.732], [-5.934, 2.331, 20.734], [-6.1, -0.856, 20.734], [-6.266, -4.036, 20.733], [-8.612, 4.069, 20.735], [-8.781, 0.883, 20.735], [-8.948, -2.304, 20.734], [-9.119, -5.486, 20.734], [-2.768, 10.148, 20.733], [-9.786, -0.668, 22.996], [-1.26, 3.675, 22.997], [-1.428, 0.49, 22.998], [-3.768, 8.596, 22.998], [-3.935, 5.412, 22.997], [-4.102, 2.227, 22.997], [-4.268, -0.958, 22.998], [-6.609, 7.149, 22.998], [-6.776, 3.964, 22.997], [-6.943, 0.779, 22.996], [-7.11, -2.405, 22.997], [-7.278, -5.59, 22.996], [-9.618, 2.517, 22.996], [-2.096, 5.315, 24.027], [-2.262, 2.13, 24.027], [-2.43, -1.055, 24.028], [-4.77, 7.052, 24.028], [-4.937, 3.868, 24.027], [-5.104, 0.683, 24.027], [-5.271, -2.502, 24.028], [-7.611, 5.605, 24.027], [-7.778, 2.42, 24.026], [-7.946, -0.765, 24.026], [-8.113, -3.95, 24.026], [-8.28, -7.134, 24.026], [-1.928, 8.5, 24.026], [-2.93, 6.957, 25.296], [-3.098, 3.772, 25.297], [-3.265, 0.587, 25.297], [-3.432, -2.597, 25.297], [-5.772, 5.509, 25.297], [-5.939, 2.325, 25.296], [-6.106, -0.86, 25.296], [-6.274, -4.045, 25.296], [-8.614, 4.062, 25.296], [-8.781, 0.877, 25.296], [-8.948, -2.308, 25.296], [-9.115, -5.492, 25.296], [-2.763, 10.142, 25.296], [-9.783, -0.668, 26.568], [-1.258, 3.675, 26.568], [-1.425, 0.49, 26.568], [-3.766, 8.597, 26.569], [-3.933, 5.412, 26.569], [-4.1, 2.227, 26.569], [-4.267, -0.958, 26.569], [-6.608, 7.149, 26.569], [-6.775, 3.964, 26.569], [-6.942, 0.78, 26.568], [-7.109, -2.405, 26.568], [-7.276, -5.59, 26.568], [-9.616, 2.517, 26.568], [-2.094, 5.315, 27.597], [-2.261, 2.13, 27.597], [-2.428, -1.055, 27.598], [-4.769, 7.052, 27.599], [-4.936, 3.867, 27.598], [-5.104, 0.682, 27.598], [-5.271, -2.502, 27.598], [-7.611, 5.604, 27.598], [-7.778, 2.42, 27.597], [-7.946, -0.765, 27.597], [-8.113, -3.95, 27.597], [-8.279, -7.135, 27.597], [-1.927, 8.5, 27.597], [-2.927, 6.957, 29.864], [-3.094, 3.771, 29.864], [-3.263, 0.588, 29.864], [-3.431, -2.596, 29.864], [-5.776, 5.508, 29.864], [-5.941, 2.323, 29.863], [-6.111, -0.858, 29.864], [-6.277, -4.047, 29.864], [-8.617, 4.062, 29.865], [-8.782, 0.877, 29.865], [-8.949, -2.306, 29.865], [-9.115, -5.494, 29.865], [-2.76, 10.144, 29.865], [-2.096, 5.32, 32.13], [-2.26, 2.129, 32.129], [-2.428, -1.048, 32.128], [-4.768, 7.054, 32.123], [-4.94, 3.866, 32.124], [-5.105, 0.687, 32.127], [-5.277, -2.5, 32.125], [-7.619, 5.61, 32.13], [-7.781, 2.421, 32.13], [-7.953, -0.756, 32.132], [-8.116, -3.949, 32.129], [-8.284, -7.127, 32.133], [-1.927, 8.5, 32.131], [-9.785, -0.666, 33.167], [-1.259, 3.676, 33.159], [-1.425, 0.491, 33.165], [-3.765, 8.599, 33.156], [-3.935, 5.412, 33.154], [-4.101, 2.228, 33.157], [-4.271, -0.956, 33.153], [-6.612, 7.152, 33.154], [-6.781, 3.966, 33.156], [-6.947, 0.784, 33.162], [-7.115, -2.401, 33.158], [-7.282, -5.588, 33.166], [-9.619, 2.518, 33.162]]}, "structure_relaxed_in_r2scan": {"lattice_angstrom": [[-2.173, 11.292, 0.0], [-8.692, -7.528, 0.0], [-1.325, -4.192, 51.017]], "species": ["Ti", "Ti", "Ti", "Ti", "Ti", "Ti", "Ti", "Ti", "Ti", "Ti", "Ti", "Ti", "Ti", "C", "C", "C", "C", "C", "C", "C", "C", "C", "C", "C", "C", "C", "Ti", "Ti", "Ti", "Ti", "Ti", "Ti", "Ti", "Ti", "Ti", "Ti", "Ti", "Ti", "Ti", "Se", "Se", "Se", "Se", "Se", "Se", "Se", "Cd", "Cd", "Cd", "Cd", "Cd", "Cd", "Se", "Se", "Se", "Se", "Se", "Se", "Se", "Cd", "Cd", "Cd", "Cd", "Cd", "Cd", "Cd", "Se", "Se", "Se", "Se", "Se", "Se", "Se", "Cd", "Cd", "Cd", "Cd", "Cd", "Cd", "Cd", "Se", "Se", "Se", "Se", "Se", "Se", "Se", "Cd", "Cd", "Cd", "Cd", "Cd", "Cd", "Cd", "Se", "Se", "Se", "Se", "Se", "Se", "Se", "Cd", "Cd", "Cd", "Cd", "Cd", "Cd", "Cd", "Se", "Se", "Se", "Se", "Se", "Se", "Se", "Cd", "Cd", "Cd", "Cd", "Cd", "Cd", "Cd", "Se", "Se", "Se", "Se", "Se", "Se", "Se", "Cd", "Cd", "Cd", "Cd", "Cd", "Cd", "Cd", "Cd", "Cd", "Cd", "Cd", "Se", "Se", "Se", "Se", "Se", "Se", "Se", "Se", "Ti", "Ti", "Ti", "Ti", "Ti", "Ti", "Ti", "Ti", "Ti", "Ti", "Ti", "Ti", "Ti", "C", "C", "C", "C", "C", "C", "C", "C", "C", "C", "C", "C", "C", "Ti", "Ti", "Ti", "Ti", "Ti", "Ti", "Ti", "Ti", "Ti", "Ti", "Ti", "Ti", "Ti", "C", "C", "C", "C", "C", "C", "C", "C", "C", "C", "C", "C", "C", "Ti", "Ti", "Ti", "Ti", "Ti", "Ti", "Ti", "Ti", "Ti", "Ti", "Ti", "Ti", "Ti", "Al", "Al", "Al", "Al", "Al", "Al", "Al", "Al", "Al", "Al", "Al", "Al", "Al", "Ti", "Ti", "Ti", "Ti", "Ti", "Ti", "Ti", "Ti", "Ti", "Ti", "Ti", "Ti", "Ti", "C", "C", "C", "C", "C", "C", "C", "C", "C", "C", "C", "C", "C", "Ti", "Ti", "Ti", "Ti", "Ti", "Ti", "Ti", "Ti", "Ti", "Ti", "Ti", "Ti", "Ti", "C", "C", "C", "C", "C", "C", "C", "C", "C", "C", "C", "C", "C", "Ti", "Ti", "Ti", "Ti", "Ti", "Ti", "Ti", "Ti", "Ti", "Ti", "Ti", "Ti", "Ti", "Al", "Al", "Al", "Al", "Al", "Al", "Al", "Al", "Al", "Al", "Al", "Al", "Al", "Ti", "Ti", "Ti", "Ti", "Ti", "Ti", "Ti", "Ti", "Ti", "Ti", "Ti", "Ti", "Ti", "C", "C", "C", "C", "C", "C", "C", "C", "C", "C", "C", "C", "C"], "cartesian_positions_angstrom": [[-2.279, -1.591, -16.59], [-2.108, 1.594, -16.589], [-1.769, 7.965, -16.588], [-4.788, 3.327, -16.584], [-7.619, 1.878, -16.576], [-7.95, -4.496, -16.579], [-5.121, -3.046, -16.576], [-1.942, 4.774, -16.578], [-10.303, 3.619, -16.565], [-4.62, 6.524, -16.57], [-4.957, 0.156, -16.56], [-7.791, -1.293, -16.561], [-7.464, 5.076, -16.547], [-1.276, -0.055, -15.318], [-3.948, 1.699, -15.31], [-4.13, -1.495, -15.307], [-3.6, 8.046, -15.311], [-3.791, 4.876, -15.309], [-1.091, 3.138, -15.31], [-9.455, 1.978, -15.301], [-9.634, -1.212, -15.301], [-6.788, 0.249, -15.284], [-6.455, 6.618, -15.288], [-7.12, -6.131, -15.286], [-6.624, 3.438, -15.281], [-6.952, -2.943, -15.282], [-3.044, 0.06, -14.264], [-2.725, 6.426, -14.272], [-2.99, 3.199, -14.266], [-8.475, 3.493, -14.253], [-2.651, 9.548, -14.253], [-5.501, 8.195, -14.252], [-5.565, 4.98, -14.258], [-0.269, 1.537, -14.249], [-8.786, -2.885, -14.262], [-5.934, -1.406, -14.246], [-8.642, 0.372, -14.243], [-5.819, 1.821, -14.22], [-6.134, -4.553, -14.197], [-2.239, -1.573, -12.423], [-2.141, 1.573, -12.429], [-1.81, 7.834, -12.404], [-4.739, 3.454, -12.397], [-7.643, 1.889, -12.396], [-7.991, -4.487, -12.413], [-5.104, -3.006, -12.411], [-10.444, 3.601, -11.888], [-4.799, 0.15, -11.88], [-4.578, 6.769, -11.852], [-1.933, 4.503, -11.857], [-7.88, -1.16, -11.809], [-7.347, 4.866, -11.805], [-8.582, -0.125, -9.333], [-6.637, 3.891, -9.321], [-2.143, 3.811, -9.293], [-4.354, 7.438, -9.276], [-4.388, 0.074, -9.271], [-10.82, 3.725, -9.277], [-6.528, -3.758, -9.361], [-8.615, -4.992, -8.439], [-2.105, 6.294, -8.401], [-6.454, -1.36, -8.365], [-8.65, 2.414, -8.447], [-2.195, -1.274, -8.516], [-4.414, 2.642, -8.49], [-6.614, 6.361, -8.364], [-8.692, -5.018, -5.757], [-2.173, 6.273, -5.757], [-6.519, -1.255, -5.757], [-8.692, 2.509, -5.757], [-2.173, -1.255, -5.757], [-4.346, 2.509, -5.757], [-6.519, 6.273, -5.757], [-6.519, -3.764, -4.877], [-8.692, 0.0, -4.877], [-4.346, 0.0, -4.877], [-6.519, 3.764, -4.877], [0.0, 0.0, -4.877], [-2.173, 3.764, -4.877], [-4.346, 7.528, -4.877], [-6.519, -3.764, -2.212], [-8.692, 0.0, -2.212], [-4.346, 0.0, -2.212], [-6.519, 3.764, -2.212], [0.0, 0.0, -2.212], [-2.173, 3.764, -2.212], [-4.346, 7.528, -2.212], [-8.692, -5.018, -1.332], [-2.173, 6.273, -1.332], [-6.519, -1.255, -1.332], [-8.692, 2.509, -1.332], [-2.173, -1.255, -1.332], [-4.346, 2.509, -1.332], [-6.519, 6.273, -1.332], [-8.692, -5.018, 1.332], [-2.173, 6.273, 1.332], [-6.519, -1.255, 1.332], [-8.692, 2.509, 1.332], [-2.173, -1.255, 1.332], [-4.346, 2.509, 1.332], [-6.519, 6.273, 1.332], [-6.519, -3.764, 2.212], [-8.692, 0.0, 2.212], [-4.346, 0.0, 2.212], [-6.519, 3.764, 2.212], [0.0, 0.0, 2.212], [-2.173, 3.764, 2.212], [-4.346, 7.528, 2.212], [-6.519, -3.764, 4.877], [-8.692, 0.0, 4.877], [-4.346, 0.0, 4.877], [-6.519, 3.764, 4.877], [0.0, 0.0, 4.877], [-2.173, 3.764, 4.877], [-4.346, 7.528, 4.877], [-8.692, -5.018, 5.757], [-2.173, 6.273, 5.757], [-6.519, -1.255, 5.757], [-8.692, 2.509, 5.757], [-2.173, -1.255, 5.757], [-4.346, 2.509, 5.757], [-6.519, 6.273, 5.757], [-8.822, -5.118, 8.729], [-2.362, 6.317, 8.436], [-6.347, -1.29, 8.56], [-8.53, 2.589, 8.369], [-2.168, -1.326, 8.38], [-4.427, 2.523, 8.397], [-6.589, 6.186, 8.407], [-2.103, 11.0, 9.214], [-6.532, -3.84, 9.301], [-8.718, -0.059, 9.207], [-2.357, 3.845, 9.311], [-4.094, 0.13, 9.383], [-6.449, 3.796, 9.612], [-4.667, 7.579, 9.51], [-6.268, -0.897, 11.515], [-2.587, 6.938, 11.494], [-9.132, -5.407, 11.587], [-8.768, 0.962, 11.664], [-6.283, 2.24, 11.925], [-2.313, 10.314, 11.907], [-3.262, 0.6, 11.964], [-3.385, -2.589, 11.958], [-8.907, -2.244, 12.032], [-3.055, 3.836, 11.99], [-6.379, -4.211, 11.996], [-5.805, 5.439, 12.008], [-2.431, -1.063, 13.766], [-4.958, 3.9, 13.795], [-4.776, 7.064, 13.791], [-5.091, 0.703, 13.815], [-5.249, -2.524, 13.811], [-2.312, 2.148, 13.819], [-2.048, 5.271, 13.857], [-8.08, -3.916, 13.872], [-7.564, 5.635, 13.861], [-1.894, 8.555, 13.909], [-7.992, -0.784, 13.927], [-8.304, -7.114, 13.93], [-7.755, 2.384, 13.96], [-4.259, -0.956, 14.846], [-4.105, 2.215, 14.873], [-3.749, 8.6, 14.864], [-3.934, 5.408, 14.866], [-6.593, 7.148, 14.868], [-1.416, 0.498, 14.874], [-7.102, -2.403, 14.903], [-1.269, 3.68, 14.901], [-7.275, -5.58, 14.906], [-9.789, -0.656, 14.922], [-6.772, 3.962, 14.908], [-6.935, 0.787, 14.909], [-9.626, 2.538, 14.936], [-3.422, -2.588, 16.143], [-3.26, 0.579, 16.149], [-6.076, -0.866, 16.153], [-2.945, 6.947, 16.15], [-3.11, 3.765, 16.161], [-5.751, 5.509, 16.161], [-9.129, -5.466, 16.173], [-6.267, -4.041, 16.173], [-2.788, 10.147, 16.178], [-8.609, 4.088, 16.176], [-5.905, 2.327, 16.174], [-8.958, -2.312, 16.202], [-8.788, 0.877, 16.215], [-2.096, 5.316, 17.444], [-2.263, 2.131, 17.434], [-2.432, -1.049, 17.431], [-4.766, 7.057, 17.434], [-4.93, 3.871, 17.441], [-5.095, 0.682, 17.44], [-5.262, -2.499, 17.438], [-7.602, 5.612, 17.447], [-7.775, 2.424, 17.46], [-7.944, -0.763, 17.458], [-8.11, -3.944, 17.45], [-8.28, -7.126, 17.457], [-1.93, 8.505, 17.454], [-9.794, -0.667, 18.493], [-1.267, 3.674, 18.49], [-1.432, 0.494, 18.481], [-3.769, 8.593, 18.478], [-3.932, 5.413, 18.479], [-4.092, 2.226, 18.483], [-4.262, -0.958, 18.475], [-6.601, 7.156, 18.477], [-6.768, 3.967, 18.484], [-6.928, 0.778, 18.483], [-7.099, -2.4, 18.483], [-7.279, -5.581, 18.487], [-9.621, 2.528, 18.493], [-2.942, 6.958, 20.734], [-3.104, 3.776, 20.734], [-3.269, 0.589, 20.734], [-3.432, -2.592, 20.731], [-5.767, 5.514, 20.731], [-5.936, 2.327, 20.733], [-6.104, -0.859, 20.734], [-6.273, -4.041, 20.734], [-8.617, 4.068, 20.735], [-8.778, 0.878, 20.734], [-8.952, -2.311, 20.733], [-9.123, -5.496, 20.733], [-2.774, 10.141, 20.732], [-9.786, -0.669, 22.988], [-1.261, 3.674, 22.989], [-1.429, 0.489, 22.989], [-3.769, 8.598, 22.989], [-3.936, 5.412, 22.989], [-4.103, 2.227, 22.989], [-4.268, -0.958, 22.989], [-6.608, 7.149, 22.988], [-6.776, 3.965, 22.987], [-6.943, 0.779, 22.988], [-7.111, -2.406, 22.987], [-7.278, -5.59, 22.987], [-9.617, 2.517, 22.987], [-2.094, 5.317, 24.025], [-2.261, 2.132, 24.025], [-2.428, -1.053, 24.026], [-4.768, 7.054, 24.026], [-4.936, 3.869, 24.025], [-5.103, 0.684, 24.025], [-5.27, -2.501, 24.024], [-7.61, 5.606, 24.024], [-7.778, 2.421, 24.023], [-7.945, -0.764, 24.023], [-8.112, -3.949, 24.024], [-8.279, -7.133, 24.024], [-1.927, 8.501, 24.023], [-2.931, 6.958, 25.305], [-3.098, 3.774, 25.305], [-3.266, 0.589, 25.306], [-3.432, -2.596, 25.306], [-5.773, 5.51, 25.305], [-5.94, 2.326, 25.304], [-6.107, -0.859, 25.304], [-6.274, -4.044, 25.304], [-8.614, 4.063, 25.304], [-8.781, 0.878, 25.304], [-8.949, -2.306, 25.305], [-9.116, -5.491, 25.305], [-2.763, 10.143, 25.305], [-9.786, -0.664, 26.585], [-1.261, 3.678, 26.584], [-1.428, 0.493, 26.586], [-3.768, 8.6, 26.585], [-3.935, 5.415, 26.586], [-4.103, 2.23, 26.585], [-4.269, -0.955, 26.586], [-6.61, 7.152, 26.585], [-6.777, 3.968, 26.585], [-6.944, 0.783, 26.584], [-7.111, -2.402, 26.584], [-7.278, -5.587, 26.584], [-9.618, 2.52, 26.584], [-2.094, 5.32, 27.622], [-2.262, 2.135, 27.622], [-2.428, -1.05, 27.623], [-4.77, 7.056, 27.623], [-4.936, 3.872, 27.623], [-5.104, 0.687, 27.622], [-5.271, -2.498, 27.622], [-7.611, 5.609, 27.622], [-7.778, 2.424, 27.621], [-7.945, -0.761, 27.621], [-8.112, -3.945, 27.621], [-8.278, -7.13, 27.622], [-1.927, 8.505, 27.621], [-2.924, 6.962, 29.874], [-3.092, 3.772, 29.876], [-3.265, 0.592, 29.876], [-3.431, -2.599, 29.876], [-5.776, 5.512, 29.877], [-5.941, 2.322, 29.875], [-6.11, -0.856, 29.877], [-6.274, -4.044, 29.874], [-8.611, 4.061, 29.878], [-8.778, 0.879, 29.875], [-8.941, -2.306, 29.878], [-9.11, -5.487, 29.875], [-2.755, 10.143, 29.878], [-2.096, 5.316, 32.123], [-2.259, 2.13, 32.124], [-2.431, -1.054, 32.121], [-4.768, 7.052, 32.119], [-4.94, 3.865, 32.118], [-5.105, 0.684, 32.123], [-5.274, -2.506, 32.122], [-7.618, 5.607, 32.124], [-7.782, 2.416, 32.127], [-7.952, -0.761, 32.126], [-8.113, -3.952, 32.127], [-8.283, -7.133, 32.126], [-1.926, 8.495, 32.127], [-9.788, -0.667, 33.168], [-1.259, 3.674, 33.167], [-1.427, 0.49, 33.165], [-3.766, 8.596, 33.164], [-3.935, 5.411, 33.161], [-4.103, 2.226, 33.162], [-4.27, -0.958, 33.162], [-6.611, 7.149, 33.162], [-6.778, 3.964, 33.165], [-6.947, 0.783, 33.167], [-7.113, -2.402, 33.168], [-7.283, -5.588, 33.166], [-9.619, 2.518, 33.172]]}}, {"contact_face": "(0001)", "contact_strains_percent": [3.9, 3.9], "area_angstrom2": 114.5, "formula": "C52Al13Cd54Se57Ti78", "electron_barrier_eV": -0.34, "hole_barrier_eV": 1.75, "interface_energy_J_per_m2": -1.21, "rough_electron_barrier_at_the_opposite_face_eV": -0.04, "depth_of_the_deepest_atom_whose_bonding_differs_from_the_bulks_angstrom": 4.1, "k_mesh": [4, 4, 1], "largest_force_eV_per_angstrom": 0.116, "relaxation_settled": true, "thickest_mixed_layer_angstrom": 0.0, "contact_atoms": 143, "contact_atoms_over_3.6_angstrom_from_the_semiconductors": 92, "structure_from_the_learned_potential": {"lattice_angstrom": [[-2.173, 11.292, 0.0], [-8.692, -7.528, 0.0], [0.509, 5.442, 42.147]], "species": ["Ti", "Ti", "Ti", "Ti", "Ti", "Ti", "Ti", "Ti", "Ti", "Ti", "Ti", "Ti", "Ti", "C", "C", "C", "C", "C", "C", "C", "C", "C", "C", "C", "C", "C", "Ti", "Ti", "Ti", "Ti", "Ti", "Ti", "Ti", "Ti", "Ti", "Ti", "Ti", "Ti", "Ti", "Se", "Se", "Se", "Se", "Se", "Se", "Se", "Se", "Cd", "Cd", "Cd", "Cd", "Cd", "Cd", "Se", "Se", "Se", "Se", "Se", "Se", "Se", "Cd", "Cd", "Cd", "Cd", "Cd", "Cd", "Cd", "Se", "Se", "Se", "Se", "Se", "Se", "Se", "Cd", "Cd", "Cd", "Cd", "Cd", "Cd", "Cd", "Se", "Se", "Se", "Se", "Se", "Se", "Se", "Cd", "Cd", "Cd", "Cd", "Cd", "Cd", "Cd", "Se", "Se", "Se", "Se", "Se", "Se", "Se", "Cd", "Cd", "Cd", "Cd", "Cd", "Cd", "Cd", "Se", "Se", "Se", "Se", "Se", "Se", "Se", "Cd", "Cd", "Cd", "Cd", "Cd", "Cd", "Cd", "Se", "Se", "Se", "Se", "Se", "Se", "Se", "Cd", "Cd", "Cd", "Cd", "Cd", "Cd", "Cd", "Cd", "Cd", "Cd", "Cd", "Cd", "Cd", "Se", "Se", "Se", "Se", "Se", "Se", "Se", "Ti", "Ti", "Ti", "Ti", "Ti", "Ti", "Ti", "Ti", "Ti", "Ti", "Ti", "Ti", "Ti", "C", "C", "C", "C", "C", "C", "C", "C", "C", "C", "C", "C", "C", "Ti", "Ti", "Ti", "Ti", "Ti", "Ti", "Ti", "Ti", "Ti", "Ti", "Ti", "Ti", "Ti", "C", "C", "C", "C", "C", "C", "C", "C", "C", "C", "C", "C", "C", "Ti", "Ti", "Ti", "Ti", "Ti", "Ti", "Ti", "Ti", "Ti", "Ti", "Ti", "Ti", "Ti", "Al", "Al", "Al", "Al", "Al", "Al", "Al", "Al", "Al", "Al", "Al", "Al", "Al", "Ti", "Ti", "Ti", "Ti", "Ti", "Ti", "Ti", "Ti", "Ti", "Ti", "Ti", "Ti", "Ti", "C", "C", "C", "C", "C", "C", "C", "C", "C", "C", "C", "C", "C"], "cartesian_positions_angstrom": [[-2.775, 5.01, -16.712], [-7.798, 2.67, -16.705], [-3.269, -0.502, -16.694], [-2.27, 10.5, -16.697], [-4.61, 2.381, -16.691], [-6.962, -5.722, -16.692], [-9.626, 0.067, -16.694], [-4.116, 7.9, -16.698], [-5.967, 5.286, -16.686], [-8.286, -2.82, -16.684], [-5.108, -3.12, -16.68], [-6.434, -0.24, -16.679], [-1.431, 2.118, -16.683], [-5.794, 7.118, -15.423], [-4.463, 4.232, -15.423], [-9.467, 1.898, -15.421], [-2.616, 6.847, -15.424], [-6.271, 1.601, -15.41], [-8.628, -6.476, -15.419], [-7.631, 4.499, -15.414], [-3.922, 9.733, -15.414], [-8.114, -1.016, -15.407], [-1.281, 3.951, -15.412], [-3.095, 1.351, -15.406], [-4.925, -1.293, -15.389], [-6.786, -3.907, -15.385], [-4.279, 6.057, -14.416], [-2.425, 8.669, -14.409], [-1.625, 0.282, -14.395], [-7.92, 0.832, -14.382], [-9.283, 3.757, -14.376], [-6.139, 3.401, -14.362], [-2.988, 3.227, -14.37], [-1.118, 5.735, -14.359], [-3.44, -2.328, -14.354], [-7.472, 6.336, -14.324], [-8.453, -4.648, -14.319], [-6.61, -2.091, -14.291], [-4.739, 0.547, -14.294], [-6.447, -0.287, -12.576], [-7.888, 2.604, -12.543], [-4.559, 2.45, -12.522], [-8.361, -2.784, -12.506], [-2.904, 5.226, -12.5], [-7.074, -5.788, -12.502], [-3.056, -0.481, -12.482], [-4.897, -3.256, -12.485], [-9.594, 0.025, -11.993], [-4.088, 7.988, -11.999], [-6.183, 5.054, -11.908], [-2.223, 10.499, -12.003], [-1.546, 2.505, -11.892], [-6.26, 1.355, -10.449], [-8.702, 0.094, -9.434], [-6.406, 3.919, -9.388], [-2.231, 11.285, -9.461], [-1.993, 3.63, -9.435], [-4.293, 7.522, -9.396], [-6.519, -3.783, -9.462], [-4.44, 0.055, -9.042], [-8.52, -5.013, -8.381], [-2.141, 6.179, -8.458], [-6.569, -1.439, -8.382], [-8.748, 2.647, -8.424], [-2.146, -1.273, -8.419], [-4.138, 2.618, -8.346], [-6.583, 6.514, -8.371], [-8.692, -5.018, -5.757], [-2.173, 6.273, -5.757], [-6.519, -1.255, -5.757], [-8.692, 2.509, -5.757], [-2.173, -1.255, -5.757], [-4.346, 2.509, -5.757], [-6.519, 6.273, -5.757], [-6.519, -3.764, -4.877], [-8.692, 0.0, -4.877], [-4.346, 0.0, -4.877], [-6.519, 3.764, -4.877], [0.0, 0.0, -4.877], [-2.173, 3.764, -4.877], [-4.346, 7.528, -4.877], [-6.519, -3.764, -2.212], [-8.692, 0.0, -2.212], [-4.346, 0.0, -2.212], [-6.519, 3.764, -2.212], [0.0, 0.0, -2.212], [-2.173, 3.764, -2.212], [-4.346, 7.528, -2.212], [-8.692, -5.018, -1.332], [-2.173, 6.273, -1.332], [-6.519, -1.255, -1.332], [-8.692, 2.509, -1.332], [-2.173, -1.255, -1.332], [-4.346, 2.509, -1.332], [-6.519, 6.273, -1.332], [-8.692, -5.018, 1.332], [-2.173, 6.273, 1.332], [-6.519, -1.255, 1.332], [-8.692, 2.509, 1.332], [-2.173, -1.255, 1.332], [-4.346, 2.509, 1.332], [-6.519, 6.273, 1.332], [-6.519, -3.764, 2.212], [-8.692, 0.0, 2.212], [-4.346, 0.0, 2.212], [-6.519, 3.764, 2.212], [0.0, 0.0, 2.212], [-2.173, 3.764, 2.212], [-4.346, 7.528, 2.212], [-6.519, -3.764, 4.877], [-8.692, 0.0, 4.877], [-4.346, 0.0, 4.877], [-6.519, 3.764, 4.877], [0.0, 0.0, 4.877], [-2.173, 3.764, 4.877], [-4.346, 7.528, 4.877], [-8.692, -5.018, 5.757], [-2.173, 6.273, 5.757], [-6.519, -1.255, 5.757], [-8.692, 2.509, 5.757], [-2.173, -1.255, 5.757], [-4.346, 2.509, 5.757], [-6.519, 6.273, 5.757], [-8.606, -5.04, 8.437], [-2.267, 6.13, 8.441], [-6.509, -1.144, 8.978], [-8.702, 2.446, 8.447], [-2.121, -1.277, 8.432], [-4.43, 2.49, 8.393], [-6.518, 6.348, 8.423], [-2.142, 11.262, 9.298], [-4.341, 7.533, 9.329], [-8.934, -0.032, 9.307], [-4.116, 0.101, 9.407], [-6.552, 3.818, 9.379], [-2.202, 3.56, 9.381], [-6.486, -3.77, 9.528], [-6.47, -0.383, 11.7], [-7.724, 2.699, 11.76], [-5.995, 5.173, 11.786], [-2.806, 4.894, 11.759], [-6.899, -5.771, 11.75], [-1.482, 2.169, 11.744], [-2.17, 10.593, 12.082], [-4.084, 7.691, 12.1], [-3.3, -0.498, 12.108], [-9.504, 0.025, 12.104], [-5.151, -3.264, 12.152], [-8.33, -2.98, 12.158], [-4.655, 2.408, 12.207], [-2.403, 8.612, 13.88], [-3.434, -2.401, 13.894], [-1.583, 0.202, 13.956], [-6.608, -2.19, 14.004], [-4.755, 0.52, 13.989], [-9.729, -1.81, 13.999], [-4.252, 6.028, 14.043], [-7.942, 0.768, 14.027], [-9.297, 3.702, 14.055], [-7.438, 6.299, 14.08], [-8.473, -4.677, 14.079], [-6.083, 3.376, 14.104], [-2.994, 3.104, 14.091], [-1.747, -1.623, 14.985], [-4.928, -1.352, 15.027], [-2.579, 6.788, 15.027], [-9.444, 1.849, 15.028], [-5.76, 7.067, 15.051], [-8.104, -1.055, 15.056], [-3.098, 1.261, 15.058], [-8.62, -6.548, 15.066], [-6.777, -3.953, 15.089], [-6.274, 1.55, 15.083], [-1.267, 3.884, 15.083], [-7.615, 4.455, 15.102], [-4.437, 4.176, 15.11], [-4.088, 7.857, 16.306], [-3.263, -0.576, 16.308], [-2.267, 10.429, 16.315], [-6.432, -0.284, 16.324], [-9.628, 0.026, 16.321], [-5.083, -3.156, 16.337], [-2.751, 4.949, 16.342], [-7.781, 2.621, 16.346], [-1.429, 2.032, 16.342], [-5.939, 5.229, 16.356], [-6.942, -5.782, 16.353], [-8.285, -2.872, 16.358], [-4.606, 2.32, 16.367], [-1.09, 5.716, 17.606], [-2.428, 8.607, 17.588], [-4.261, 6.009, 17.6], [-6.105, 3.39, 17.618], [-7.946, 0.783, 17.597], [-1.593, 0.2, 17.591], [-3.423, -2.395, 17.59], [-7.438, 6.292, 17.611], [-9.286, 3.677, 17.606], [-2.929, 3.101, 17.61], [-4.765, 0.488, 17.6], [-6.602, -2.108, 17.603], [-8.448, -4.716, 17.611], [-8.109, -1.042, 18.63], [-9.45, 1.847, 18.628], [-2.596, 6.776, 18.628], [-4.429, 4.168, 18.636], [-6.275, 1.552, 18.634], [-8.616, -6.553, 18.632], [-1.757, -1.626, 18.622], [-5.764, 7.064, 18.629], [-7.609, 4.453, 18.642], [-1.26, 3.874, 18.638], [-3.094, 1.262, 18.631], [-4.932, -1.337, 18.629], [-6.771, -3.942, 18.634], [-9.621, 0.018, 20.897], [-2.269, 10.434, 20.896], [-4.102, 7.836, 20.898], [-5.936, 5.23, 20.902], [-7.781, 2.617, 20.9], [-1.431, 2.039, 20.898], [-3.264, -0.567, 20.896], [-5.099, -3.17, 20.899], [-6.945, -5.777, 20.899], [-2.766, 4.944, 20.9], [-4.604, 2.329, 20.9], [-6.442, -0.275, 20.899], [-8.28, -2.876, 20.898], [-8.119, -1.046, 23.16], [-9.454, 1.848, 23.161], [-2.597, 6.773, 23.164], [-4.436, 4.162, 23.164], [-6.276, 1.558, 23.164], [-8.619, -6.546, 23.156], [-1.77, -1.626, 23.164], [-5.774, 7.054, 23.166], [-7.612, 4.453, 23.163], [-1.262, 3.877, 23.157], [-3.102, 1.268, 23.161], [-4.938, -1.339, 23.161], [-6.778, -3.947, 23.158], [-1.094, 5.713, 24.193], [-2.434, 8.608, 24.192], [-4.267, 5.994, 24.198], [-6.106, 3.387, 24.199], [-7.947, 0.789, 24.195], [-1.601, 0.21, 24.189], [-3.438, -2.404, 24.195], [-7.443, 6.28, 24.196], [-9.283, 3.682, 24.189], [-2.934, 3.104, 24.192], [-4.777, 0.496, 24.194], [-6.611, -2.11, 24.187], [-8.449, -4.714, 24.186]]}, "structure_relaxed_in_r2scan": {"lattice_angstrom": [[-2.173, 11.292, 0.0], [-8.692, -7.528, 0.0], [0.51, 5.442, 42.183]], "species": ["Ti", "Ti", "Ti", "Ti", "Ti", "Ti", "Ti", "Ti", "Ti", "Ti", "Ti", "Ti", "Ti", "C", "C", "C", "C", "C", "C", "C", "C", "C", "C", "C", "C", "C", "Ti", "Ti", "Ti", "Ti", "Ti", "Ti", "Ti", "Ti", "Ti", "Ti", "Ti", "Ti", "Ti", "Se", "Se", "Se", "Se", "Se", "Se", "Se", "Se", "Cd", "Cd", "Cd", "Cd", "Cd", "Cd", "Se", "Se", "Se", "Se", "Se", "Se", "Se", "Cd", "Cd", "Cd", "Cd", "Cd", "Cd", "Cd", "Se", "Se", "Se", "Se", "Se", "Se", "Se", "Cd", "Cd", "Cd", "Cd", "Cd", "Cd", "Cd", "Se", "Se", "Se", "Se", "Se", "Se", "Se", "Cd", "Cd", "Cd", "Cd", "Cd", "Cd", "Cd", "Se", "Se", "Se", "Se", "Se", "Se", "Se", "Cd", "Cd", "Cd", "Cd", "Cd", "Cd", "Cd", "Se", "Se", "Se", "Se", "Se", "Se", "Se", "Cd", "Cd", "Cd", "Cd", "Cd", "Cd", "Cd", "Se", "Se", "Se", "Se", "Se", "Se", "Se", "Cd", "Cd", "Cd", "Cd", "Cd", "Cd", "Cd", "Cd", "Cd", "Cd", "Cd", "Cd", "Cd", "Se", "Se", "Se", "Se", "Se", "Se", "Se", "Ti", "Ti", "Ti", "Ti", "Ti", "Ti", "Ti", "Ti", "Ti", "Ti", "Ti", "Ti", "Ti", "C", "C", "C", "C", "C", "C", "C", "C", "C", "C", "C", "C", "C", "Ti", "Ti", "Ti", "Ti", "Ti", "Ti", "Ti", "Ti", "Ti", "Ti", "Ti", "Ti", "Ti", "C", "C", "C", "C", "C", "C", "C", "C", "C", "C", "C", "C", "C", "Ti", "Ti", "Ti", "Ti", "Ti", "Ti", "Ti", "Ti", "Ti", "Ti", "Ti", "Ti", "Ti", "Al", "Al", "Al", "Al", "Al", "Al", "Al", "Al", "Al", "Al", "Al", "Al", "Al", "Ti", "Ti", "Ti", "Ti", "Ti", "Ti", "Ti", "Ti", "Ti", "Ti", "Ti", "Ti", "Ti", "C", "C", "C", "C", "C", "C", "C", "C", "C", "C", "C", "C", "C"], "cartesian_positions_angstrom": [[-2.774, 4.999, -16.728], [-7.788, 2.672, -16.712], [-3.281, -0.5, -16.708], [-2.267, 10.507, -16.706], [-4.614, 2.382, -16.707], [-6.96, -5.718, -16.702], [-9.614, 0.061, -16.699], [-4.12, 7.897, -16.716], [-5.965, 5.279, -16.7], [-8.284, -2.824, -16.7], [-5.116, -3.113, -16.697], [-6.434, -0.234, -16.697], [-1.437, 2.12, -16.693], [-5.797, 7.119, -15.446], [-4.455, 4.243, -15.442], [-9.475, 1.888, -15.431], [-2.626, 6.849, -15.444], [-6.281, 1.607, -15.437], [-8.626, -6.476, -15.437], [-7.64, 4.496, -15.431], [-3.918, 9.742, -15.432], [-8.113, -1.015, -15.432], [-1.284, 3.954, -15.431], [-3.089, 1.341, -15.431], [-4.924, -1.296, -15.42], [-6.789, -3.906, -15.417], [-4.275, 6.074, -14.429], [-2.426, 8.671, -14.419], [-1.622, 0.279, -14.404], [-7.911, 0.836, -14.396], [-9.276, 3.762, -14.387], [-6.134, 3.408, -14.382], [-2.999, 3.216, -14.39], [-1.123, 5.719, -14.376], [-3.446, -2.328, -14.377], [-7.466, 6.355, -14.357], [-8.441, -4.646, -14.345], [-6.627, -2.072, -14.334], [-4.744, 0.548, -14.335], [-6.448, -0.302, -12.606], [-7.886, 2.599, -12.562], [-4.563, 2.463, -12.556], [-8.374, -2.782, -12.532], [-2.914, 5.254, -12.516], [-7.117, -5.801, -12.515], [-3.048, -0.48, -12.502], [-4.837, -3.312, -12.489], [-9.579, 0.022, -11.994], [-4.065, 8.01, -11.996], [-6.218, 5.039, -11.935], [-2.205, 10.497, -12.008], [-1.529, 2.51, -11.93], [-6.196, 1.361, -10.537], [-8.685, 0.082, -9.394], [-6.436, 3.873, -9.331], [-2.218, 11.284, -9.419], [-2.011, 3.666, -9.41], [-4.294, 7.52, -9.357], [-6.517, -3.784, -9.455], [-4.434, 0.058, -9.025], [-8.539, -5.007, -8.397], [-2.132, 6.193, -8.461], [-6.566, -1.427, -8.404], [-8.741, 2.622, -8.426], [-2.152, -1.267, -8.432], [-4.151, 2.63, -8.356], [-6.579, 6.491, -8.387], [-8.692, -5.018, -5.757], [-2.173, 6.273, -5.757], [-6.519, -1.255, -5.757], [-8.692, 2.509, -5.757], [-2.173, -1.255, -5.757], [-4.346, 2.509, -5.757], [-6.519, 6.273, -5.757], [-6.519, -3.764, -4.877], [-8.692, 0.0, -4.877], [-4.346, 0.0, -4.877], [-6.519, 3.764, -4.877], [0.0, 0.0, -4.877], [-2.173, 3.764, -4.877], [-4.346, 7.528, -4.877], [-6.519, -3.764, -2.212], [-8.692, 0.0, -2.212], [-4.346, 0.0, -2.212], [-6.519, 3.764, -2.212], [0.0, 0.0, -2.212], [-2.173, 3.764, -2.212], [-4.346, 7.528, -2.212], [-8.692, -5.018, -1.332], [-2.173, 6.273, -1.332], [-6.519, -1.255, -1.332], [-8.692, 2.509, -1.332], [-2.173, -1.255, -1.332], [-4.346, 2.509, -1.332], [-6.519, 6.273, -1.332], [-8.692, -5.018, 1.332], [-2.173, 6.273, 1.332], [-6.519, -1.255, 1.332], [-8.692, 2.509, 1.332], [-2.173, -1.255, 1.332], [-4.346, 2.509, 1.332], [-6.519, 6.273, 1.332], [-6.519, -3.764, 2.212], [-8.692, 0.0, 2.212], [-4.346, 0.0, 2.212], [-6.519, 3.764, 2.212], [0.0, 0.0, 2.212], [-2.173, 3.764, 2.212], [-4.346, 7.528, 2.212], [-6.519, -3.764, 4.877], [-8.692, 0.0, 4.877], [-4.346, 0.0, 4.877], [-6.519, 3.764, 4.877], [0.0, 0.0, 4.877], [-2.173, 3.764, 4.877], [-4.346, 7.528, 4.877], [-8.692, -5.018, 5.757], [-2.173, 6.273, 5.757], [-6.519, -1.255, 5.757], [-8.692, 2.509, 5.757], [-2.173, -1.255, 5.757], [-4.346, 2.509, 5.757], [-6.519, 6.273, 5.757], [-8.598, -5.047, 8.376], [-2.248, 6.153, 8.414], [-6.509, -1.188, 8.776], [-8.712, 2.423, 8.414], [-2.11, -1.265, 8.424], [-4.435, 2.454, 8.364], [-6.474, 6.367, 8.388], [-2.125, 11.282, 9.314], [-4.311, 7.554, 9.352], [-8.893, -0.051, 9.328], [-4.155, 0.061, 9.414], [-6.562, 3.816, 9.35], [-2.186, 3.568, 9.342], [-6.473, -3.783, 9.483], [-6.451, -0.384, 11.713], [-7.72, 2.709, 11.741], [-6.016, 5.169, 11.762], [-2.716, 4.914, 11.738], [-6.891, -5.775, 11.679], [-1.54, 2.145, 11.708], [-2.15, 10.64, 12.078], [-4.08, 7.666, 12.106], [-3.316, -0.49, 12.105], [-9.48, 0.036, 12.111], [-5.174, -3.286, 12.142], [-8.353, -3.002, 12.186], [-4.66, 2.438, 12.238], [-2.406, 8.592, 13.934], [-3.447, -2.404, 13.931], [-1.592, 0.201, 13.98], [-6.608, -2.21, 14.021], [-4.747, 0.528, 14.009], [-9.716, -1.817, 14.028], [-4.248, 6.019, 14.044], [-7.957, 0.773, 14.043], [-9.295, 3.71, 14.064], [-7.436, 6.285, 14.084], [-8.493, -4.678, 14.093], [-6.09, 3.379, 14.104], [-2.987, 3.108, 14.101], [-1.758, -1.617, 15.007], [-4.935, -1.346, 15.039], [-2.592, 6.782, 15.046], [-9.446, 1.853, 15.046], [-5.765, 7.058, 15.061], [-8.109, -1.04, 15.072], [-3.112, 1.266, 15.078], [-8.624, -6.554, 15.068], [-6.78, -3.952, 15.099], [-6.28, 1.557, 15.084], [-1.261, 3.878, 15.099], [-7.619, 4.458, 15.097], [-4.438, 4.167, 15.11], [-4.094, 7.857, 16.314], [-3.266, -0.58, 16.309], [-2.276, 10.428, 16.321], [-6.429, -0.296, 16.325], [-9.63, 0.024, 16.336], [-5.084, -3.158, 16.343], [-2.754, 4.952, 16.357], [-7.787, 2.619, 16.356], [-1.433, 2.022, 16.352], [-5.94, 5.234, 16.368], [-6.947, -5.774, 16.367], [-8.273, -2.867, 16.369], [-4.611, 2.315, 16.375], [-1.092, 5.715, 17.625], [-2.429, 8.607, 17.602], [-4.263, 6.004, 17.626], [-6.109, 3.391, 17.637], [-7.944, 0.785, 17.624], [-1.596, 0.201, 17.614], [-3.427, -2.398, 17.606], [-7.441, 6.291, 17.634], [-9.287, 3.678, 17.625], [-2.931, 3.102, 17.637], [-4.768, 0.489, 17.623], [-6.604, -2.106, 17.627], [-8.45, -4.717, 17.635], [-8.113, -1.04, 18.662], [-9.458, 1.849, 18.658], [-2.599, 6.782, 18.654], [-4.432, 4.164, 18.674], [-6.279, 1.551, 18.669], [-8.616, -6.553, 18.663], [-1.761, -1.624, 18.647], [-5.764, 7.066, 18.661], [-7.613, 4.454, 18.675], [-1.26, 3.874, 18.667], [-3.097, 1.256, 18.662], [-4.93, -1.336, 18.658], [-6.769, -3.94, 18.669], [-9.626, 0.022, 20.906], [-2.272, 10.436, 20.905], [-4.099, 7.84, 20.907], [-5.939, 5.233, 20.91], [-7.785, 2.62, 20.909], [-1.433, 2.04, 20.91], [-3.266, -0.565, 20.907], [-5.1, -3.168, 20.91], [-6.947, -5.775, 20.91], [-2.765, 4.949, 20.913], [-4.601, 2.33, 20.911], [-6.44, -0.276, 20.911], [-8.279, -2.875, 20.91], [-8.117, -1.046, 23.15], [-9.449, 1.848, 23.148], [-2.595, 6.777, 23.156], [-4.436, 4.162, 23.152], [-6.273, 1.556, 23.151], [-8.616, -6.547, 23.149], [-1.77, -1.628, 23.154], [-5.769, 7.05, 23.155], [-7.609, 4.448, 23.153], [-1.26, 3.879, 23.151], [-3.104, 1.268, 23.154], [-4.939, -1.341, 23.15], [-6.779, -3.949, 23.153], [-1.091, 5.711, 24.192], [-2.43, 8.605, 24.194], [-4.267, 5.993, 24.203], [-6.106, 3.386, 24.2], [-7.947, 0.788, 24.198], [-1.599, 0.21, 24.191], [-3.438, -2.402, 24.196], [-7.443, 6.281, 24.194], [-9.284, 3.682, 24.193], [-2.93, 3.102, 24.195], [-4.774, 0.493, 24.196], [-6.61, -2.111, 24.194], [-8.447, -4.714, 24.189]]}}], "notes_on_the_results": {"notes": ["in cell 1 the two interfaces together are rich in the semiconductor's anions, as the search could choose among a face's endings and add atoms; a real contact with fewer to draw on could have another barrier", "at electron barriers under 0.16 eV the Fermi level is inside r²SCAN's own conduction band, whose electrons may hold the barrier up", "a negative interface energy may mean that the two crystals gain by reacting, or may come from where a free chemical potential was put in its range. The barrier is that of the arrangements found, and another search could give a different one", "the search could add or remove atoms at the chemical potentials given, as if from a reservoir, and the interface energy includes what that gained; had the two crystals been their only source, with pure elements left over, the same cells would give 0.64 J/m², or less if those elements reacted in turn", "the calculated gap is 0.2 to 0.4 eV narrower than the measured one"]}, "run_times": ["structure search with the learned potential PET-MAD, 3 runs (160 to 330 atoms): 1,386 to 2,026 s each on 16 vCPUs (AMD EPYC).", "r²SCAN relaxation in our DFT code, 2 runs (254 to 330 atoms): 330 to 827 s each on 60 vCPUs (AMD EPYC).", "r²SCAN single point in our DFT code (330 atoms): 5,922 s on 60 vCPUs (AMD EPYC).", "r²SCAN single point in our DFT code (254 atoms): 618 s on 60 vCPUs (AMD EPYC)."]}